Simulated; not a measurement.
{"formula": "C16H8F8I4S2", "space_group": "P-1", "property": "relaxed structure and formation energy", "method": {"name": "r²SCAN+rVV10", "program": "dft", "known_error": "On molecular and organic crystals with hydrogen in our tests, none with a Hubbard U, it put 14 formation energies 0.1 eV per atom below their measured enthalpies, and made volumes 5% too small, on average. Its competing phases and elements may have used any of our builds. Put on one zero, their energies agreed within 0.13 meV per atom in nine of ten, but about one magnetic run in fifty ended in another state."}, "notes": ["The values with spin–orbit coupling rest on a further run, with no atom moved. All the others leave it out.", "The hull is built from a list of measured and predicted phases of these elements, in the same method. Most of those were relaxed by a learned potential and then loosely by DFT, which in a few left the potential's cell as it was.", "The formation energy leaves out zero-point energy, which matters with so much hydrogen.", "The cohesive energy is relative to free atoms, and not to free molecules.", "An organic compound can lie far above the hull and still keep, since its bonds change only over high barriers.", "The groups are judged by their atoms' distances, and leave out bonds to metals.", "A label such as C1 counts that element's sites, in the structure's order.", "Our list of phases has no other structure of this formula, so none was compared.", "In a crystal of molecules, the gap in r²SCAN+rVV10 was typically 35 to 45% narrower than by G₀W₀ in our tests."], "structure": {"cell": {"a": 6.364, "b": 8.273, "c": 11.491, "alpha": 65.5, "beta": 91.24, "gamma": 81.39}, "sites": [["C", "2i", 0.0656, 0.2724, 0.0396], ["C", "2i", 0.0874, 0.6763, 0.2008], ["C", "2i", 0.0942, 0.3916, 0.8114], ["C", "2i", 0.1161, 0.7956, 0.9723], ["C", "2i", 0.1699, 0.3644, 0.9334], ["C", "2i", 0.1904, 0.7693, 0.0944], ["C", "2i", 0.2633, 1.0095, 0.4503], ["C", "2i", 0.3348, 0.1834, 0.4348], ["H", "2i", 0.1398, 0.0364, 0.3739], ["H", "2i", 0.1992, 0.2783, 0.439], ["H", "2i", 0.1987, 0.9463, 0.5427], ["H", "2i", 0.4009, 0.2466, 0.3428], ["S", "2i", 0.4719, 0.8445, 0.4371], ["I", "2i", 0.2499, 0.5293, 0.6509], ["I", "2i", 0.2781, 0.9316, 0.8131], ["F", "2i", 0.1433, 0.2529, 0.1549], ["F", "2i", 0.1643, 0.6567, 0.3159], ["F", "2i", 0.3424, 0.4286, 0.9507], ["F", "2i", 0.3607, 0.8363, 0.1117]], "relaxed_in": "r²SCAN+rVV10", "before_relaxation": {"source": "a measured one from the Crystallography Open Database", "space_group": "P-1", "cell": {"a": 6.36, "b": 8.687, "c": 11.222, "alpha": 69.18, "beta": 89.5, "gamma": 81.87}, "sites": [["C", "2i", 0.0678, 0.2733, 0.0339], ["C", "2i", 0.0722, 0.6684, 0.21], ["C", "2i", 0.1043, 0.3995, 0.8068], ["C", "2i", 0.1091, 0.7941, 0.9828], ["C", "2i", 0.173, 0.3688, 0.9315], ["C", "2i", 0.1771, 0.7624, 0.1083], ["C", "2i", 0.2713, 0.9923, 0.4503], ["C", "2i", 0.3297, 0.1615, 0.4361], ["H", "2i", 0.1625, 0.0075, 0.3854], ["H", "2i", 0.2006, 0.2369, 0.4338], ["H", "2i", 0.2109, 0.9459, 0.5329], ["H", "2i", 0.3964, 0.2057, 0.3554], ["S", "2i", 0.4924, 0.8444, 0.4368], ["I", "2i", 0.2633, 0.5396, 0.6522], ["I", "2i", 0.2695, 0.9326, 0.8283], ["F", "2i", 0.1393, 0.2509, 0.1524], ["F", "2i", 0.142, 0.6455, 0.3284], ["F", "2i", 0.3424, 0.4306, 0.9543], ["F", "2i", 0.3438, 0.8276, 0.1309]]}}, "values": {"formation_energy_eV_per_atom": -0.362, "energy_above_hull_meV_per_atom": 344, "cohesive_energy_eV_per_atom": 4.6, "band_gap_eV": 3.31, "gap_is_direct": false, "least_direct_gap_eV": 3.41, "density_g_per_cm3": 2.83, "volume_Å3_per_atom": 14.26, "magnetic_order": "none", "formation_energy_with_spin_orbit_eV_per_atom": -0.361, "band_gap_with_spin_orbit_eV": 3.29, "least_direct_gap_with_spin_orbit_eV": 3.39, "covalent_groups_of_non_metals_per_formula_unit": {"C6F4I2": 2, "C4H8S2": 1}, "dimensions_of_bonding": 0, "is_polar": false, "nearest_neighbours_Å": {"C–H": 1.09, "C–F": 1.33, "C–C": 1.39, "C–S": 1.81, "C–I": 2.09}, "neighbours": {"C1, C2, C5 and C6": "1 F at 1.33 to 1.34 Å and 2 C at 1.39 Å", "C3 and C4": "2 C at 1.39 Å (118° apart) and 1 I at 2.09 to 2.10 Å", "C7 and C8": "2 H at 1.09 Å (108 to 109° apart), 1 C at 1.52 Å and 1 S at 1.81 Å (C–C–S 114°)", "H1, H2, H3 and H4": "1 C at 1.09 Å", "S": "2 C at 1.81 Å (100° apart)", "I1 and I2": "1 C at 2.09 to 2.10 Å", "F1, F2, F3 and F4": "1 C at 1.33 to 1.34 Å"}, "lowest_mixture_of_other_formulas": [{"formula": "HF", "space_group": "Cmc2_1", "share_of_atoms": 0.421, "formation_energy_eV_per_atom": -1.678, "structure_is_from": "our own calculations"}, {"formula": "C", "share_of_atoms": 0.421}, {"formula": "I2", "share_of_atoms": 0.105}, {"formula": "S", "share_of_atoms": 0.053}], "energy_above_that_mixture_meV_per_atom": 344}, "measured": ["Measured at an unlisted temperature: a = 6.360 Å, b = 8.687 Å, c = 11.222 Å, α = 69.18°, β = 89.50° and γ = 81.87° (CrystEngComm, 2011; COD 7205710). The relaxed volume is 5.4% smaller. In the measured cell, the relaxed fractional coordinates put every atom but H within 0.24 Å of its measured place, and every H within 0.39 Å. A measured place of H is often rough, above all where it was found with X-rays, which hardly see H and put it too near the atom that it is bonded to.", "Measured: volume 15.08 Å³/atom (293 K, diffraction)."], "notes_on_the_results": {"notes": ["DFT reaches this structure both by itself and after a learned potential has taken the relaxation's first steps. No distortion of lower symmetry was looked for, except any that an order of spins or orbitals brings, so the crystal may be unstable against one.", "Its volume ends 5% smaller than in the measured structure from which it began. The calculation leaves out thermal and zero-point expansion.", "The strongest bonds, judged by their lengths, form separate C₄H₈S₂ and C₆I₂F₄ groups, and the shortest contact between those is H–H at 2.39 Å. That joins two of one kind of part, and not parts of different kinds. Between atoms other than H it is F–F at 2.90 Å.", "The formation energy is relative to graphite, H₂ molecules, orthorhombic S₈, solid I₂ and F₂ molecules.", "No moments survive from a start with parallel spins.", "The band gap is indirect, from the zone-boundary point k = (0.5, 0.5, 0) to Γ. The least direct gap lies at a point near k = (−0.11, 0.31, 0.22). Here k is in the reciprocal axes of the conventional cell."]}, "run_times": {"relaxation_and_ground_state": ["The learned potential PET-MAD, first guess at the structure, which DFT may not use (38 atoms): 30 s on 4 vCPUs (Intel Xeon).", "r²SCAN+rVV10 single point, 3 runs (38 atoms, 18 k-points): from 5 s to 14 s (spin-polarised) on 16 vCPUs, summing to 32 s.", "r²SCAN+rVV10 relaxation, 6 runs (38 atoms): from 8 s (18 k-points, 2 steps) to 38 s (18 k-points, 16 steps) on 16 vCPUs, summing to 2.1 min.", "r²SCAN+rVV10 single point with band energies, 3 runs (38 atoms, 18 k-points): from 6 s (bands at 15 k-points) to 27 s (bands at 110 k-points) on 16 vCPUs, summing to 49 s.", "r²SCAN+rVV10+SOC single point with band energies (38 atoms, 18 k-points, bands at 13 k-points): 26 s on 16 vCPUs (AMD EPYC).", "Together these used 64 vCPU-minutes."]}}